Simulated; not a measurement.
{"formula": "Na2Fe3Cl8", "space_group": "R-3", "property": "effective masses", "method": {"name": "r²SCAN+U without spin–orbit coupling or phonons, as the bare bands' conductivity masses, averaged over each edge's carriers at 300 K", "program": "The DFT code and BoltzTraP2 26.3.1"}, "notes": ["A carrier's mass is the harmonic mean over directions.", "The distance to the next band is the least at one k-point, among the states within 0.1 eV of the edge.", "The moments are held in their order, which a real crystal may have lost at 300 K. Another order, even of nearly the same energy, can halve or double a heavy mass.", "Values are capped at 50 mₑ. A heavier mass is only rough, and the interpolation's noise can make it far too light.", "These masses can depend strongly on the U, and with the same U two codes differed by a quarter in one of our tests. Real carriers in such a crystal may hop as small polarons, which are left out.", "The remaining notes are on the crystal's structure and ground state.", "In our tests on five chlorides and bromides, the gap in r²SCAN with a U was up to 1.5 eV too narrow.", "r²SCAN+U can choose the wrong magnetic order, or give one to a crystal that really has none.", "With a U, an order of the d orbitals can distort a crystal far more than it really does."], "caution": "Some of these results are doubtful; see the notes after them.", "structure": {"cell": {"a": 7.317, "c": 19.52}, "sites": [["Na", "6c", 0, 0, 0.3411], ["Fe", "9d", 0.5, 0, 0.5], ["Cl", "6c", 0, 0, 0.096], ["Cl", "18f", 0.0158, 0.5004, 0.905]], "relaxed_in": "r²SCAN+U (U = 2.5 eV on Fe)", "starting_structure": "a calculated one, made by putting other elements into a structure from the Materials Project or the Crystallography Open Database and relaxing it with the learned potential PET-OMat"}, "values": {"electron_mass_mₑ": 6.8, "electron_masses_by_direction_mₑ": {"in the ab plane": 4.5, "along c": "over 50"}, "electron_density_of_states_mass_mₑ": 14, "effective_density_of_conduction_states_at_300_K_per_cm3": 1.3e+21, "distance_to_the_next_conduction_band_of_its_spin_eV": 0.0, "hole_mass_mₑ": 18, "hole_masses_by_direction_mₑ": {"in the ab plane": 12, "along c": "over 50"}, "hole_density_of_states_mass_mₑ": 22, "effective_density_of_valence_states_at_300_K_per_cm3": 2.6e+21, "distance_to_the_next_valence_band_of_its_spin_eV": 0.0}, "ground_state": {"method": "r²SCAN+U", "program": "dft", "energy_above_hull_meV_per_atom": 0, "magnetic_order": "antiferromagnetic", "kind_of_order_is_decided_in_this_method": false}, "notes_on_the_results": {"notes": ["Electrons: 4.55 mₑ in the ab plane and over 34000 along c, with a harmonic mean of 6.83. Their density-of-states mass, with all bands and valleys, is 14.2 mₑ. Two bands of one spin meet at the edge, to within 5 meV.", "Holes: 12.2 mₑ in the ab plane and 2800 along c, with a harmonic mean of 18.3. Their density-of-states mass, with all bands and valleys, is 22.2 mₑ. At the edge's own wavevector, the next band of its spin lies 0.01 eV lower. Among the states within 0.1 eV of the edge, that vertical distance falls to zero.", "The magnetic cell is twice as large as the crystal's primitive cell. That folds the bands, so the next band can be the same one, brought from another wavevector.", "The remaining notes are on the crystal's structure and ground state.", "The crystal's relaxation began in space group R-3m with 13 atoms in the primitive cell, and didn't keep that symmetry.", "The magnetic order is undecided, since the lowest states are too close to rank with confidence."], "on_the_method": {"known_error": "We have no test on magnets or on bands as narrow as its electrons' and holes', whose masses depend strongly on the functional and the U, and whose real carriers often hop as small polarons."}}, "run_times": {"this_property": ["r²SCAN+U single point with band energies, 8 runs (26 atoms, 64 k-points, spin-polarised): from 15 s (bands at 20 k-points) to 2.6 min (bands at 156 k-points) on 16 vCPUs, summing to 12 min.", "BoltzTraP2, band interpolation and Boltzmann transport (26 atoms, 28 bands, 304 irreducible k-points): 8 s on 4 vCPUs (AMD EPYC).", "Together these used 3.3 vCPU-hours."]}}